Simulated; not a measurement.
{"formula": "WOF3", "space_group": "C2/m", "property": "refractive index and optical absorption", "method": {"name": "r²SCAN+U+rVV10 by independent particles, moved to HSE06's gap, without excitons, local fields, phonons or spin–orbit coupling", "program": "dft", "known_error": "We have no test on magnets, and in our tests on 54 other crystals with direct gaps over 1.2 eV, it missed the refractive index measured below the gap by 3% on average."}, "notes": ["In a magnet one shift for all transitions is crude, and those within an ion's own shell, which colour many such crystals, are missing. Local fields would lower the index and the absorption most for light polarised perpendicular to its layers. In our tests on four layered semiconductors, that index less the one within the layers was 0.2 to 0.6 too high, so a large birefringence may be half the real one, and a small one many times too small or of the wrong sign. If p, d or f levels of W form a band edge, spin–orbit coupling mixes them, which can brighten a weak or forbidden transition, though not one that parity forbids, and can shrink the spread between polarisations.", "Spin–orbit coupling, which is left out, may change the gap and this spectrum.", "The onsets share the error of HSE06's gap. In our one test on a magnet of a 4d or 5d metal HSE06's gap was about 2 eV wider than the measured one, and in 44 magnetic insulators of 3d metals it missed by 0.7 eV on average.", "The remaining notes are on the crystal's structure and ground state.", "The magnetic orders were compared without spin–orbit coupling, which is strong on W, and can change which is lowest.", "r²SCAN+U+rVV10 can choose the wrong magnetic order, or give one to a crystal that really has none.", "A U can give moments to a compound with one d electron that really has none, as it does the metal SrVO₃, and VO₂, whose ions really pair."], "caution": "Some of these results are doubtful; see the notes after them.", "structure": {"cell": {"a": 5.527, "b": 8.126, "c": 5.509, "beta": 90.17}, "sites": [["W", "4i", 0.2228, 0, 0.2491], ["O", "2a", 0, 0, 0], ["O", "2c", 0, 0, 0.5], ["F", "2b", 0, 0.5, 0], ["F", "2d", 0, 0.5, 0.5], ["F", "8j", 0.2185, 0.2732, 0.756]], "relaxed_in": "r²SCAN+U+rVV10 (U = 3 eV on W)", "starting_structure": "a guess, made by putting other elements into another crystal's structure, and relaxing or resizing it with learned potentials"}, "values": {"refractive_index_at_long_wavelengths": 2.75, "electronic_permittivity": 8.64, "refractive_index_at_589_nm": 1.69, "refractive_index_at_589_nm_by_polarisation": {"at 30° from c": 1.36, "at 30° from a": 1.85, "at 4° from b": 1.87}, "birefringence_at_long_wavelengths": 2.362, "birefringence_at_589_nm": 0.51, "abbe_number": null, "onset_of_direct_absorption_at_1_per_μm_eV": 1.02, "onset_above_band_gap_eV": 0.31, "onset_of_direct_absorption_at_10_per_μm_eV": 1.08, "direct_absorption_at_589_nm_per_μm": 27, "efficiency_of_an_ideal_solar_cell_0.5_μm_thick_by_direct_absorption_percent": 18.9}, "ground_state": {"method": "r²SCAN+U+rVV10", "program": "dft", "energy_above_hull_meV_per_atom": 0, "magnetic_order": "antiferromagnetic"}, "notes_on_the_results": {"notes": ["Every transition is moved up by 0.04 eV, which makes the least direct gap 0.72 eV, as in HSE06. That is also its band gap, to within 0.02 eV.", "The transition across r²SCAN+U+rVV10's least direct gap is weak: its Kane energy 2|p|²/m is 0.01 eV, as a mean over polarisations. The first transition at that point whose mean Kane energy is 1 eV or more lies 0.33 eV higher.", "Some polarisation reaches 1 per μm at 1.01 eV, and at 2.57 eV all of them do, a spread of 1.56 eV. The first polarisation lies at 30° from c and the last at 6° from b, 88° apart.", "Up to 8 eV, the mean ε₂, smoothed by 0.1 eV, has peaks of 15 at 1.3 eV, 1.9 at 2.8 eV, 0.76 at 3.5 eV and 3.1 at 6.7 eV.", "Light of 589 nm lies above the direct gap, so the index there is the real part of a complex one, which we haven't tested and which can change fast with the wavelength. The mean index doesn't rise from 656 nm to 486, where it is 2.12 and 1.61, so it has no Abbe number.", "The mean indices, the absorption, its onsets and the efficiency are from n and k averaged over the three principal polarisations, whose permittivities are the eigenvalues of the complex tensor. The electronic permittivity is the mean of those eigenvalues in the static limit, and so needn't be the mean index squared. At 589 nm the three polarisations have indices of 1.38, 1.81 and 1.87, and coefficients 4πk/λ of 75, 5.8 and 0.09 per μm. The principal polarisations aren't all linear here, so their indices differ from those of linear ones, which give the birefringence. The onsets that are given for single polarisations are for linear ones, which needn't be these. Where the polarisations differ much, a real film or powder can be far from their mean, depending on its grains' size and orientation. For the first polarisation, ε₁ is negative, and a flat face would reflect 70% of the light, so the coefficient says how fast light dies away inside the crystal, and not how much of a beam is absorbed. Strong transitions at lower photon energies push at least one polarisation's ε₁ near or below zero there. Local fields and those transitions' lifetimes would move and weaken that resonance, so the values at this wavelength are only rough.", "Sunlight (AM1.5G) offers 60.2 mA/cm² above the band gap of 0.71 eV, of which a film 500 nm thick on a mirror, with no reflection at its front, absorbs 48.0. With only the radiative loss of a perfect absorber with that gap, a film's efficiency would be 18.9%.", "At photon energies where a polarisation has a negative ε₁ and an ε₂ under 0.05, it reflects light and hardly absorbs it, so its k counts as zero in the absorption, the onsets and the efficiency.", "Where absorption is strong near so narrow a direct gap, a small error in that gap changes the index greatly, even at long wavelengths. So the index, the permittivity and any birefringence may be far off.", "The remaining notes are on the crystal's structure and ground state.", "The crystal's structure is within 0.1 Å of space group Cmcm.", "The crystal's relaxation began in space group Cmcm with 10 atoms in the primitive cell, and didn't keep that symmetry.", "The gap in r²SCAN+U+rVV10 may be too narrow, but a U on Mo or W can also open a gap in a crystal that is really a metal."]}, "run_times": {"this_property": ["HSE06 single point with band energies (20 atoms, 40 k-points, bands at 6 k-points, spin-polarised): 32 s on 16 vCPUs (AMD EPYC).", "PBEsol+U single point (20 atoms, 12 k-points, spin-polarised): 7 s on 4 vCPUs (Intel Xeon).", "HSE06 single point (20 atoms, 40 k-points, spin-polarised): 18 s on 16 vCPUs (AMD EPYC).", "r²SCAN+U+rVV10 single point with independent-particle optics (20 atoms, 168 k-points, 84-point k-mesh for the optics, 158 bands, k·p interpolation between the k-points, spin-polarised): 88 s on 16 vCPUs (Intel Xeon).", "r²SCAN+U+rVV10 single point with independent-particle optics (20 atoms, 168 k-points, 1 k-point for the optics, 46 empty bands, spin-polarised): 30 s on 16 vCPUs (AMD EPYC).", "Together these used 45 vCPU-minutes."]}}